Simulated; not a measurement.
{"formula": "Tm2GeI2", "space_group": "R-3m", "property": "electric field gradients and quadrupole couplings", "method": {"name": "r²SCAN+rVV10", "program": "our DFT code", "known_error": "In our tests on 74 crystals, 83 quadrupole couplings of various elements lay typically 10% from the measured ones, and within 25% four times in five, though small ones can be far off."}, "notes": ["The gradients are for atoms at rest. Vzz is the tensor's principal value of largest size. A coupling is the size of eQVzz/h, for the isotope's tabulated quadrupole moment Q (Stone, IAEA, INDC(NDS)-0833, 2021).", "Spin–orbit coupling is left out, which can move the gradients at and beside I. In our tests it moved some heavy elements' by next to nothing, and Bi's in Bi₂Se₃ by over half.", "Any hyperfine field from the 4f moments of Tm is left out.", "The remaining notes are on the crystal's structure and ground state.", "Tm is calculated as trivalent, with its 4f electrons held in the core, so their moment and levels are left out. Its PAW file is pslibrary's, regenerated with an added f projector that was set by agreement with VASP.", "Tm's empty 4f level may really lie below the conduction band, and narrow the gap. Tm is really divalent in salts such as its diiodide, but is held trivalent here. So this crystal may really lie above a mixture that holds Tm²⁺.", "With spin–orbit coupling a gap in r²SCAN+rVV10 is usually too narrow, so it needn't be nearer the real one than the gap without.", "The ground state's values with spin–orbit coupling are our DFT code's without it, plus the changes that VASP finds in r²SCAN, since our DFT code can't add it with our PAW files that hold 4f electrons in the core."], "caution": "The crystal's structure or ground state is in some doubt; see the notes after the results.", "values": {"sites": {"Tm": {"Vzz_1e21_V_per_m2": null}, "Ge": {"Vzz_1e21_V_per_m2": 0.27, "asymmetry": 0.0, "isotope": "73Ge", "quadrupole_coupling_size_MHz": 1.27, "highest_NQR_line_MHz": 0.212}, "I": {"Vzz_1e21_V_per_m2": 0.86, "asymmetry": 0.0, "Vzz_axis": "along c", "isotope": "127I", "quadrupole_coupling_size_MHz": 14.2, "highest_NQR_line_MHz": 4.27}}}, "structure": {"cell": {"a": 4.147, "c": 31.296}, "sites": [["Tm", "6c", 0, 0, 0.3816], ["Ge", "3a", 0, 0, 0], ["I", "6c", 0, 0, 0.2219]], "relaxed_in": "r²SCAN+rVV10", "starting_structure": "a calculated one, made by putting other elements into a structure from the Materials Project or the Crystallography Open Database and relaxing it with the learned potential PET-OMat"}, "ground_state": {"method": "r²SCAN+rVV10", "program": "our DFT code", "energy_above_hull_meV_per_atom": 0, "magnetic_order_without_4f_moments": "none"}, "notes_on_the_results": {"notes": ["In 10²¹ V/m², Vzz comes out as +0.9 (asymmetry 0.00) at Tm. That isn't given as a value, since the 4f electrons are frozen as a round shell, which leaves out their own gradient.", "By Löwdin's projections, I's p orbital along the axis of Vzz holds 1.75 electrons, and the two across it 1.75 each on average. These counts move charge from anions to cations, so they compare only between sites with like neighbours, and to about 0.03 electron. In our tests an imbalance of under 0.2 electron followed the gradient poorly.", "The remaining notes are on the crystal's structure and ground state.", "Learned potentials relaxed some other structures of this formula and put them higher, and DFT didn't calculate them, so one may still be lower.", "The ground state's band edges weren't searched for again with spin–orbit coupling, so its gap with that may be too wide.", "In r²SCAN+rVV10, a gap as narrow as this crystal's is often half the real one, or less."]}, "run_times": {"this_property": ["Our DFT code, r²SCAN+rVV10 single point with electric field gradients (5 atoms, 338 k-points): 16 s on 4 vCPUs (Intel Xeon).", "Our DFT code, r²SCAN+rVV10 single point (5 atoms, 338 k-points): 17 s on 4 vCPUs (Intel Xeon).", "Together these used 2.2 vCPU-minutes."]}}